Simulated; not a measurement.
{"formula": "V14CrIr", "space_group": "Cmmm", "property": "relaxed structure and formation energy", "method": {"name": "r²SCAN", "program": "dft", "known_error": "On magnetic metals in our tests, it missed measured formation enthalpies by 0.08 eV per atom and volumes by 2% on average. Its competing phases and elements may have used any of our builds. Put on one zero, their energies agreed within 0.13 meV per atom in nine of ten, but about one magnetic run in fifty ended in another state."}, "notes": ["A learned potential took the relaxation's first steps, and DFT finished it. No distortion of lower symmetry was looked for, except any that an order of spins or orbitals brings, so the crystal may be unstable against one.", "The values with spin–orbit coupling rest on a further run, with no atom moved and the spins started along c. All the others leave it out.", "The hull is built from a list of measured and predicted phases of these elements, in the same method. Most of those were relaxed by a learned potential and then loosely by DFT, which in a few left the potential's cell as it was.", "In our tests the cohesive energies of 22 transition metals missed by 0.4 eV per atom on average, and a compound carries its elements' errors in proportion.", "The states at the Fermi level are averaged over about 0.1 eV.", "A label such as V1 counts that element's sites, in the structure's order.", "The formation energy is relative to bcc V, antiferromagnetic bcc Cr and fcc Ir.", "Our list of phases has no other structure of this formula, so none was compared.", "r²SCAN puts the magnetic metals Cr, Fe and Co too low in energy beside many of their compounds, so one that has been made can seem unstable, most of all where that element is among its competing phases. In our tests, the formation energies of CoSb, Co₂P, Zr₂Co, HfCo₂, FeGe, FeSi and Cr₃Si lay about 0.1 to 0.2 eV per atom above measured ones, but those of Pt's alloys with Cr or Fe (CrPt₃, FePt, FePt₃ and Fe₃Pt) lay about as far below.", "r²SCAN can give a metal moments that are too large, or that the real one lacks, and can choose the wrong order."], "values": {"formation_energy_eV_per_atom": -0.143, "energy_above_hull_meV_per_atom": 14, "cohesive_energy_eV_per_atom": 4.89, "band_gap_eV": 0.0, "states_at_fermi_level_per_eV_per_atom": 1.17, "unenhanced_sommerfeld_coefficient_mJ_per_K2_per_mol_of_atoms": 2.75, "density_g_per_cm3": 7.55, "volume_Å3_per_atom": 13.16, "magnetic_order": "ferrimagnetic", "kind_of_order_is_decided_in_this_method": true, "net_moment_μB_per_formula_unit": 0.63, "formation_energy_with_spin_orbit_eV_per_atom": -0.145, "band_gap_with_spin_orbit_eV": 0.0, "states_at_fermi_level_with_spin_orbit_per_eV_per_atom": 1.17, "dimensions_of_bonding": 3, "is_polar": false, "nearest_neighbours_Å": {"V–Cr": 2.55, "V–V": 2.55, "V–Ir": 2.58}, "neighbours": {"V1, V2 and V3": "14 V (8 at 2.56 to 2.60 and 6 at 2.96 to 2.99 Å)", "V4": "2 Ir at 2.58 Å, 2 Cr at 2.58 Å and 10 V (4 at 2.59 and 6 at 2.97 Å)", "V5": "12 V (8 at 2.55 to 2.60 and 4 at 2.96 to 2.97 Å), 1 Cr at 2.99 Å and 1 Ir at 3.00 Å", "V6": "1 Cr at 2.55 Å, 12 V at 2.55 to 3.03 Å and 1 Ir at 2.59 Å", "Cr": "12 V (4 at 2.55, 4 at 2.58 and 4 at 2.99 Å) and 2 Ir at 2.97 Å", "Ir": "12 V (4 at 2.58, 4 at 2.59 and 4 at 3.00 Å) and 2 Cr at 2.97 Å"}, "lowest_mixture_of_other_formulas": [{"formula": "V11Ir", "space_group": "Immm", "share_of_atoms": 0.75, "formation_energy_eV_per_atom": -0.209, "structure_is_by_analogy": true}, {"formula": "V", "share_of_atoms": 0.188}, {"formula": "Cr", "share_of_atoms": 0.062}], "energy_above_that_mixture_meV_per_atom": 14}, "structure": {"cell": {"a": 5.934, "b": 8.425, "c": 8.423}, "sites": [["V", "2a", 0, 0, 0], ["V", "2b", 0.5, 0, 0], ["V", "4e", 0.25, 0.25, 0], ["V", "4f", 0.25, 0.25, 0.5], ["V", "8n", 0, 0.2507, 0.2478], ["V", "8o", 0.2551, 0, 0.2511], ["Cr", "2c", 0.5, 0, 0.5], ["Ir", "2d", 0, 0, 0.5]], "relaxed_in": "r²SCAN", "before_relaxation": {"source": "a guess, made by putting other elements into another crystal's structure, and relaxing or resizing it with learned potentials", "space_group": "Cmmm", "cell": {"a": 5.937, "b": 8.408, "c": 8.411}, "sites": [["V", "2a", 0, 0, 0], ["V", "2b", 0.5, 0, 0], ["V", "4e", 0.25, 0.25, 0], ["V", "4f", 0.25, 0.25, 0.5], ["V", "8n", 0, 0.2498, 0.2488], ["V", "8o", 0.2575, 0, 0.2522], ["Cr", "2c", 0.5, 0, 0.5], ["Ir", "2d", 0, 0, 0.5]]}}, "notes_on_the_results": {"notes": ["The relaxed crystal is itself among the listed phases, one built by analogy with a form of V₁₄WCr."]}, "run_times": {"relaxation_and_ground_state": ["The learned potential PET-OMat, first guess at the structure, which DFT may not use (16 atoms): 11 s on 4 vCPUs (AMD EPYC).", "r²SCAN single point (16 atoms, 48 k-points, spin-polarised): 98 s on 4 vCPUs (AMD EPYC).", "r²SCAN single point (16 atoms, 144 k-points, spin-polarised, light settings): 3.2 min on 16 vCPUs (AMD EPYC).", "r²SCAN relaxation, 8 runs (16 atoms): from 13 s (245 k-points, 6 steps) to 2.6 min (968 k-points, spin-polarised, 7 steps) on 16 vCPUs (AMD EPYC), summing to 9.2 min.", "r²SCAN single point (16 atoms, 144 k-points, light settings): 17 s on 4 vCPUs (AMD EPYC).", "r²SCAN single point, 97 runs (16 atoms): from 10 s (144 k-points, spin-polarised, light settings) to 65 s (968 k-points, spin-polarised) on 16 vCPUs, summing to 37 min.", "r²SCAN single point with band energies (16 atoms, 968 k-points, bands at 202 k-points, spin-polarised): 83 s on 16 vCPUs (AMD EPYC).", "r²SCAN single point with density of states (16 atoms, 108 k-points, 864-point k-mesh for the density of states, spin-polarised): 29 s on 16 vCPUs (AMD EPYC).", "r²SCAN+SOC single point with density of states (16 atoms, 108 k-points, 864-point k-mesh for the density of states): 1.7 min on 16 vCPUs (AMD EPYC).", "Together these used 14 vCPU-hours."]}}